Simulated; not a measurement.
{"property": "core-level binding energies and their shifts (XPS)", "surface": "bare Al(111)", "species": "AlMe2(OiPr) (isopropoxodimethylaluminium), adsorbed whole. Its O is bonded to 1 Al of the surface.", "structure_from": "r²SCAN+rVV10 in our DFT code relaxed it, after a search with a learned potential. It's the lowest structure found in which the adsorbate stays whole, and its reactions, which may lead lower, weren't searched for. In that functional it lies at -1.60 eV from the clean slab and the free adsorbate.", "series": ["Core levels after adsorption of compounds of Al on bare Al(111), changing the ligands", "Core levels after adsorption of AlMe2(OiPr) on the close-packed faces of bare metals, changing the metal"], "slab": "The slab was cut from the bulk crystal, with 4 atomic layers. The lowest 2 are held at the bulk's places. Here its cell has 65 Al, 5 C, 13 H and O in all, on 1.10 nm², which makes 0.91 of the added species per nm².", "definition": "A binding energy is the energy that takes one electron out of that atom's core shell, with the other electrons relaxed and the nuclei held, as in the main line of an X-ray photoelectron spectrum (XPS). It counts from the Fermi level. For a shift from a gas, the clean face's work function is added. A shift is this line less the other, so that a positive one is a higher binding energy. Its initial-state part is the change in the depth of the shell's Kohn–Sham level without a hole, and its final-state part is the rest, which is negative where the hole is better screened. Satellites, multiplets and vibrations are left out.", "method": "Plane-wave PAW DFT in VASP 6.6.1, in r²SCAN, RPBE and PBEsol, all on that one structure, with a cutoff of 450 eV, real-space projectors, Gaussian smearing of 0.15 eV, a Γ-centred 3×3 mesh, and the Coulomb kernel cut off across the vacuum. The PAW files are Al_GW, C, H and O. Each energy is the difference of two self-consistent total energies, with and without the hole (ΔSCF). The hole is spherical and has no spin, and the rest of the core is frozen. The runs have no spin. The electron goes to the Fermi level. Our own classical correction, for a charge and its mirror image with the calculated dipole, takes out the repulsion of the hole's periodic images. Charges are Bader's, from critic2, and count the hole's own. They're only a rough guide to a shift, since a hole makes its atom's basin swell, and the border between two atoms of one element moves easily. So a species' gain of Bader electrons overstates what the hole draws from the slab, most of all where its atom is bonded to the surface. A bond here is a distance within about 0.4 Å of the sum of two covalent radii.", "scale": "The calculation gives only differences, so each functional is made to match one measured line of each element, which no shift depends on: Al 2p3/2 at 72.7 eV from the Fermi level in aluminium (as given by Preobrajenski et al., 2021); O 1s at 539.9 eV in H2O gas (as given by Ozaki et al., 2016); C 1s at 290.84 eV in CH4 gas (as given by Wang and Chong, 2025).", "known_errors": "Our lab check was on faces of metals, clean and with atoms or small molecules. r²SCAN missed 19 measured shifts of the substrate's own top atoms by 0.07 eV on average, or 20% of their mean size (RPBE by 0.06 eV and PBEsol by 0.06 eV), and by 0.1 at most, and had the right sign in 15 of the 15 of 0.2 eV or more. It missed 34 binding energies by 0.20 eV on average, or 0.05% (RPBE by 0.26 eV and PBEsol by 0.27 eV), and by 0.7 at most. In a change of those from one species or surface to another it missed by 0.29 eV, or 23% of the changes' mean size. That met our own marks. It had no case like this one, with such a species on this sort of substrate, so these values' errors may be larger. On the molecules by which we chose the PAW files, r²SCAN's shifts differed on average from those of all-electron PySCF, whose whole core relaxes, by 0.15 eV for Al (6%; 6 molecules; 0.09 eV in the final-state part alone), 0.03 eV for O (2%; 8 molecules; 0.05 eV in the final-state part alone) and 0.05 eV for C (1%; 10 molecules; 0.03 eV in the final-state part alone). In tests on Al, Cu or Ru, a line moved by 0.02 eV on average and 0.07 at most with the holes twice as far apart, at the same coverage (6 holes, in PBEsol); by 0.01 eV on average and 0.02 at most with a finer k-mesh (6 holes, in PBEsol); by 0.04 eV on average and 0.14 at most with a cutoff of 600 eV and exact projectors (6 holes, in r²SCAN). At the top of a tall species the holes' distance moved one by 0.11 eV. No thicker slab of a metal was tested. No shift of a surface species from a free molecule was checked against measurements, and such a one also has the error of the face's vacuum level. The lines are for this coverage, and include the field of the species in the other cells. In three PBEsol tests outside metals, a quarter of the coverage moved a line by 0.14 to 0.37 eV, or 14 to 27% of the species' change to the vacuum level. A line also depends on its structure: bonds 0.02 Å shorter moved one molecule's Hf 4f by 0.22 eV.", "substrate": {"about": "Its own lines are of a hole in a supercell of 64 atoms of the bulk crystal, at the slab's calculated lattice. The scales' crystals have lattices of their own, so even a pure metal's line can differ a little from the one that sets its scale.", "binding_energy_eV": {"Al 2p3/2": {"r²SCAN": 72.65, "RPBE": 72.64, "PBEsol": 72.64}}, "clean_face's_work_function_eV": {"r²SCAN": 4.07, "RPBE": 3.97, "PBEsol": 4.1}, "work_function_with_the_species_in_r²SCAN_eV": 3.73}, "lines": [{"line": "Al 2p3/2", "atom": "Al1", "which_is": "Al in AlMe2(OiPr), bonded to O and 2 C", "atoms_like_it_with_itself": 1, "bond_lengths_ang": {"O": [1.85], "C": [1.97, 1.97]}, "height_over_the_clean_face's_outermost_heavy_atom_ang": 2.6, "binding_energy_eV": {"r²SCAN": 72.95, "RPBE": 72.96, "PBEsol": 72.92}, "shifts": [{"from": "the substrate's own line", "eV": {"r²SCAN": 0.3, "RPBE": 0.31, "PBEsol": 0.28}, "initial-state_part_in_r²SCAN_eV": -0.61, "final-state_part_in_r²SCAN_eV": 0.91}, {"from": "free AlMe2(OiPr)'s Al bonded to O and 2 C", "eV": {"r²SCAN": -2.42, "RPBE": -2.42, "PBEsol": -2.35}, "initial-state_part_in_r²SCAN_eV": 0.46, "final-state_part_in_r²SCAN_eV": -2.88}], "in_r²SCAN": {"bader_charge_without_and_with_the_hole_e": [2.08, 1.47], "species'_gain_of_bader_electrons_with_the_hole": 1.23, "correction_for_the_hole's_images_already_included_eV": -0.03}}, {"line": "O 1s", "atom": "O2", "which_is": "O in AlMe2(OiPr), bonded to C and Al, and to Al of the surface", "atoms_like_it_with_itself": 1, "bond_lengths_ang": {"C": [1.46], "Al": [1.85], "surface Al": [1.87]}, "height_over_the_clean_face's_outermost_heavy_atom_ang": 2.3, "binding_energy_eV": {"r²SCAN": 532.2, "RPBE": 532.13, "PBEsol": 532.3}, "shifts": [{"from": "free AlMe2(OiPr)'s O bonded to C and Al", "eV": {"r²SCAN": -0.53, "RPBE": -0.6, "PBEsol": -0.52}, "initial-state_part_in_r²SCAN_eV": 1.81, "final-state_part_in_r²SCAN_eV": -2.34}], "in_r²SCAN": {"bader_charge_without_and_with_the_hole_e": [-1.49, -0.89], "species'_gain_of_bader_electrons_with_the_hole": 0.59, "correction_for_the_hole's_images_already_included_eV": -0.04}}, {"line": "C 1s", "atom": "C3", "which_is": "C in AlMe2(OiPr), bonded to H, O and 2 C", "atoms_like_it_with_itself": 1, "bond_lengths_ang": {"H": [1.1], "O": [1.46], "C": [1.51, 1.51]}, "height_over_the_clean_face's_outermost_heavy_atom_ang": 3.2, "binding_energy_eV": {"r²SCAN": 286.74, "RPBE": 286.66, "PBEsol": 286.72}, "shifts": [{"from": "free AlMe2(OiPr)'s C bonded to H, O and 2 C", "eV": {"r²SCAN": -1.08, "RPBE": -1.16, "PBEsol": -1.12}, "initial-state_part_in_r²SCAN_eV": 1.01, "final-state_part_in_r²SCAN_eV": -2.09}], "in_r²SCAN": {"bader_charge_without_and_with_the_hole_e": [0.49, -0.6], "species'_gain_of_bader_electrons_with_the_hole": 0.61, "correction_for_the_hole's_images_already_included_eV": -0.07}}, {"line": "C 1s", "atom": "C4", "which_is": "C in AlMe2(OiPr), bonded to 3 H and Al", "atoms_like_it_with_itself": 2, "bond_lengths_ang": {"H": [1.09, 1.09, 1.1], "Al": [1.97]}, "height_over_the_clean_face's_outermost_heavy_atom_ang": 3.5, "binding_energy_eV": {"r²SCAN": 283.51, "RPBE": 283.55, "PBEsol": 283.59}, "shifts": [{"from": "free AlMe2(OiPr)'s C bonded to 3 H and Al", "eV": {"r²SCAN": -2.0, "RPBE": -2.05, "PBEsol": -1.99}, "initial-state_part_in_r²SCAN_eV": 0.14, "final-state_part_in_r²SCAN_eV": -2.14}], "in_r²SCAN": {"bader_charge_without_and_with_the_hole_e": [-0.71, -1.38], "species'_gain_of_bader_electrons_with_the_hole": 0.6, "correction_for_the_hole's_images_already_included_eV": -0.1}}, {"line": "C 1s", "atom": "C5", "which_is": "C in AlMe2(OiPr), bonded to 3 H and C", "atoms_like_it_with_itself": 2, "bond_lengths_ang": {"H": [1.09, 1.09, 1.09], "C": [1.51]}, "height_over_the_clean_face's_outermost_heavy_atom_ang": 3.9, "doubt": "With a hole in every cell the work function is under 2 eV, so the species probably draws too many electrons. In one such test, putting the holes twice as far apart cut those by 30%, and the line by 0.11 eV.", "binding_energy_eV": {"r²SCAN": 285.33, "RPBE": 285.34, "PBEsol": 285.3}, "shifts": [{"from": "free AlMe2(OiPr)'s C bonded to 3 H and C", "eV": {"r²SCAN": -0.89, "RPBE": -0.95, "PBEsol": -0.93}, "initial-state_part_in_r²SCAN_eV": 0.79, "final-state_part_in_r²SCAN_eV": -1.68}], "in_r²SCAN": {"bader_charge_without_and_with_the_hole_e": [-0.03, -1.09], "species'_gain_of_bader_electrons_with_the_hole": 0.47, "range_of_the_like_atoms'_initial-state_shifts_from_this_one_eV": [0.0, 0.06], "correction_for_the_hole's_images_already_included_eV": -0.15}}, {"line": "Al 2p3/2", "atom": "Al6", "which_is": "surface Al bonded to 6 Al, and to O of the species", "atoms_like_it_with_itself": 1, "bond_lengths_ang": {"Al": [2.82, 2.82, 2.85, 2.86, 2.89, 2.9], "species O": [1.87]}, "height_over_the_clean_face's_outermost_heavy_atom_ang": 0.4, "binding_energy_eV": {"r²SCAN": 73.16, "RPBE": 73.16, "PBEsol": 73.14}, "shifts": [{"from": "the substrate's own line", "eV": {"r²SCAN": 0.51, "RPBE": 0.52, "PBEsol": 0.5}, "initial-state_part_in_r²SCAN_eV": 0.4, "final-state_part_in_r²SCAN_eV": 0.11}], "in_r²SCAN": {"bader_charge_without_and_with_the_hole_e": [0.79, -0.41], "correction_for_the_hole's_images_already_included_eV": 0.0}}], "agreement_of_the_functionals": {"shifts_whose_sign_they_agree_on": 7, "shifts_whose_sign_they_disagree_on": 0, "their_mean_span": "0.06 eV, or 5% of the shifts' mean size"}, "clean_face's_top_atoms'_binding_energies_in_r²SCAN_eV": ["Al bonded to 9 Al, 0.0 Å deep: 72.58", "Al bonded to 12 Al, 2.3 Å deep: 72.63"], "structure": {"about": "In Å, with z along the outward normal. The atoms with lines are numbered, and the rest of the species and the slab's nearest atoms follow.", "cell_ang": [[11.281, 0.0, 0.0], [-5.641, 9.77, 0.0], [0.0, 0.0, 22.0]], "atoms": ["Al1 0.00 0.00 0.00", "O2 -1.58 0.89 -0.35", "C3 -2.56 1.40 0.60", "C4 -0.29 -1.73 0.89", "C5 -3.26 0.25 1.29", "Al6 -1.75 0.98 -2.21", "C 1.36 1.16 0.84", "H 1.22 1.12 1.93", "H 1.30 2.21 0.54", "H 2.37 0.81 0.63", "H 0.56 -2.41 0.74", "H -1.19 -2.26 0.57", "H -0.37 -1.56 1.97", "C -1.87 2.35 1.56", "H -2.61 2.82 2.21", "H -1.35 3.14 1.02", "H -1.15 1.83 2.19", "H -3.28 1.96 0.00", "H -3.71 -0.42 0.55", "H -2.56 -0.33 1.90", "H -4.05 0.63 1.94", "Al -3.11 3.42 -2.60", "Al -4.54 0.95 -2.61", "Al -3.12 -1.49 -2.61", "Al -0.29 3.41 -2.60", "Al -0.27 -1.49 -2.53", "Al 1.13 0.94 -2.54", "Al -3.09 1.76 -4.88", "Al -1.68 -0.64 -4.85", "Al -0.31 1.74 -4.85", "Al -8.74 3.39 -2.56", "Al -7.34 0.95 -2.57", "Al -7.33 5.84 -2.56"]}, "run_times": ["the ground state of a slab in VASP, in PBEsol and then RPBE and then r²SCAN (84 atoms): 621 s on 16 vCPUs (AMD EPYC).", "a core hole of a slab in VASP, in PBEsol and then RPBE and then r²SCAN, 6 runs (84 atoms): 418 to 1,234 s each on 16 vCPUs (AMD EPYC, Intel Xeon)."]}